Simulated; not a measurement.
{"formula": "BiMg2O2(PO4)", "space_group": "Pnma", "property": "band gap under pressure", "method": {"name": "r²SCAN, from cells of slightly less and more volume with the shape and atoms relaxed, at 0 K", "program": "dft", "known_error": "In our tests of r²SCAN on nine mostly stiff crystals without moments, the gap's dE/d ln V was on average 1.0 eV from the measured one and its dE/dP 7 meV per GPa, though a soft crystal's error per GPa can be many times that."}, "notes": ["The slopes leave out spin–orbit coupling, which can change them.", "The remaining notes are on the crystal's structure and ground state.", "With spin–orbit coupling a gap in r²SCAN is usually too narrow, so it needn't be nearer the real one than the gap without."], "caution": "The crystal's structure or ground state is in some doubt; see the notes after the results.", "values": {"gap_slope_with_pressure_meV_per_GPa": 20.3, "gap_slope_with_log_volume_eV": -1.93, "least_direct_gap_slope_with_log_volume_eV": -1.96, "hydrostatic_bulk_modulus_GPa": 94.7}, "structure": {"cell": {"a": 11.901, "b": 5.286, "c": 7.808}, "sites": [["Bi", "4c", 0.0971, 0.25, 0.0088], ["Mg", "4c", 0.4011, 0.25, 0.1906], ["Mg", "4c", 0.4058, 0.25, 0.7984], ["P", "4c", 0.1983, 0.25, 0.4823], ["O", "4c", 0.2551, 0.25, 0.3068], ["O", "4c", 0.284, 0.25, 0.6274], ["O", "8d", 0.0045, 0.5019, 0.8281], ["O", "8d", 0.1245, 0.0077, 0.4946]], "relaxed_in": "r²SCAN", "starting_structure": "a calculated one from the Materials Project"}, "ground_state": {"method": "r²SCAN", "program": "dft", "energy_above_hull_meV_per_atom": 0, "band_gap_eV": 4.32, "band_gap_with_spin_orbit_eV": 3.87, "magnetic_order": "none"}, "notes_on_the_results": {"notes": ["With 2% less and more volume (steps of 0.02 in ln V), and the shape and atoms relaxed, the pressure changes by +2.00 and −1.79 GPa, which is a bulk modulus of 94.7 GPa. Each 1% of volume changes a by 0.54%, b by 0.20% and c by 0.26%.", "The r²SCAN gap changes by +38 meV when squeezed and by −39 meV when stretched, so dE/d ln V is −1.93 eV and dE/dP is 20.3 meV per GPa.", "The least direct gap changes by +38 meV when squeezed and by −41 meV when stretched, so its dE/d ln V is −1.96 eV and its dE/dP is 20.7 meV per GPa.", "The remaining notes are on the crystal's structure and ground state.", "The ground state's band edges weren't searched for again with spin–orbit coupling, so its gap with that may be too wide.", "Without spin–orbit coupling, a wide gap in r²SCAN of an oxide of Bi is typically within about 10% of the measured edge of absorption."]}, "run_times": {"this_property": ["r²SCAN relaxation in a fixed cell, 6 runs (40 atoms, 96 k-points): from 39 s (4 steps) to 66 s (5 steps) on 16 vCPUs (AMD EPYC), summing to 4.9 min.", "r²SCAN single point with band energies, 3 runs (40 atoms, 24 k-points, bands at 30 k-points): 16 to 20 s each on 16 vCPUs (AMD EPYC), summing to 55 s.", "Together these used 93 vCPU-minutes."]}}